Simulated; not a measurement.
{"formula": "KNaBa2I6", "space_group": "R3", "property": "Bader charges", "method": {"name": "r²SCAN+rVV10, with Bader's analysis of the density", "program": "our DFT code", "known_error": "In our tests on over 100 crystals, our DFT code's and VASP's mean charges of an element differed by 0.01 e in the median, and by about 0.3 e at most, in perchlorates, where our DFT code's match a calculation with all the electrons."}, "notes": ["A Bader charge is not an oxidation state: in a salt it's usually smaller, and in an alloy it also counts how the atoms share the space.", "Our own script averages the atoms' charges, and gives any maximum of the density on a bond between two like atoms of a non-metal or metalloid to those atoms.", "The values leave out spin–orbit coupling.", "The remaining notes are on the crystal's structure and ground state.", "The gap of a halide in r²SCAN+rVV10 is typically 25 to 35% too narrow, by our tests.", "With spin–orbit coupling a gap in r²SCAN+rVV10 is usually too narrow, so it needn't be nearer the real one than the gap without."], "values": {"mean_charges_e": {"K": 0.82, "Na": 0.87, "Ba": 1.53, "I": -0.79}, "mean_basin_volumes_Å3": {"K": 22.2, "Na": 10.4, "Ba": 30.3, "I": 60.6}}, "structure": {"cell": {"a": 8.543, "c": 22.537}, "sites": [["K", "3a", 0, 0, 0], ["Na", "3a", 0, 0, 0.4947], ["Ba", "3a", 0, 0, 0.2954], ["Ba", "3a", 0, 0, 0.8005], ["I", "9b", -0.0059, 0.7047, 0.4025], ["I", "9b", 0.0354, 0.3391, 0.5661]], "relaxed_in": "r²SCAN+rVV10", "starting_structure": "a calculated one from the Alexandria database"}, "ground_state": {"method": "r²SCAN+rVV10", "program": "our DFT code", "energy_above_hull_meV_per_atom": 75, "magnetic_order": "none"}, "notes_on_the_results": {"notes": ["The basins leave out 4% of the cell, where the density is under 0.001 electrons per bohr³."]}, "run_times": {"this_property": ["Our DFT code, r²SCAN+rVV10 single point with Bader charges (10 atoms, 98 k-points): 67 s on 4 vCPUs (Intel Xeon)."]}}